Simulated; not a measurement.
{"property": "formation energy and charge levels of a defect in a 2D semiconductor or insulator", "host": "monolayer SnO (litharge type)", "formula": "SnO", "defect": "an adatom of Al", "symbol": "Al_ad", "series": ["Adatoms on monolayer SnO, with what is put in changing", "Monolayers with Al as an adatom, with the host changing"], "method": "Plane-wave PAW DFT in our DFT code, on a free-standing monolayer that repeats only in its plane, with no symmetry and no vibrations. r²SCAN+rVV10 made 112 rough relaxations in a cell of 64 sites at one k-point, from different sites, remade bonds, random moves and net spins, and from the lowest neutral shapes among 120 relaxations in the learned potential PET-MAD and in another. r²SCAN+rVV10 relaxed the lowest few at each charge in the main cell of 100 sites at Γ, and HSE06, which has no dispersion here, relaxed the lowest few of those, and each charge's shape at the next. r²SCAN+rVV10 also tried HSE06's lowest. rev-vdW-DF2 relaxed only r²SCAN+rVV10's lowest, or failing that HSE06's. Each of these three functionals has its own lattice, which is held. Forces were brought under 0.025 eV/Å. The charges from −2 to +2 were tried. The screened hybrid is a single point on HSE06's structure. It is r²SCAN with a share of exact exchange that follows the sheet's calculated screening, from 21% at short range to 100% at long range. Spin–orbit coupling is only in the values that name it, which are single points with any moment along the normal. Each listed charge's lowest state in the main cell was tested by our DFT code's search for lower electronic states. A charged cell is corrected to a lone defect by our own form of the dielectric-slab correction (after Komsa and others, Phys. Rev. X 4, 031044), with r²SCAN+rVV10's static polarisabilities and the far atoms' potentials.", "lab_check_and_known_error": "This kind missed its lab check for levels, sites and ionisation energies, and passed it for the type of doping. The levels were measured by tunnelling in Mo and W dichalcogenides on substrates, while these sheets are free, and are themselves uncertain by 0.1 to 0.35 eV. With spin–orbit shifts added, HSE06's one-electron levels missed 21 measured depths by 0.30 eV on average (14% of the gap, against a mark of 10%), mostly by being shallower, and ordered 87% of clearly different pairs rightly. Its charge transition levels missed 12 by 0.29 eV (15%), the screened hybrid's by 0.27 (14%), and both ordered only 55% rightly. HSE06 had the measured type of doping in 24 of 26 cases, and the site, shape or spin in 10 of 14, some of them measured on thicker crystals, and two hosts' ionisation energies missed by 3% on average. Before doubtful measurements were set aside those were 25 of 29, 10 of 15 and, for three hosts, 6%. No formation energy was checked against a measurement. In r²SCAN+rVV10, and mostly in Mo and W dichalcogenides, a cell about twice as large moved formation energies and levels by 0.02 eV on average (under 1% of the mean energy or gap), though a shallow carrier's can move by 0.2. In that functional VASP repeated 49 formation energies to 0.02 eV on average (0.7% of their mean size), and 99 levels to under 0.01 eV (0.3% of the gap). In 59 cases from across this kind, a search with three times the starts found an HSE06 state that was over 0.1 eV lower (4% of a typical gap) at 10 of 195 charges, by up to 0.85 eV, though at none in a Mo or W dichalcogenide.", "definitions": "A defect counts as named while its guests stay near their sites and no other atom leaves its own by most of a bond. Other defects of the same atoms, such as swaps, weren't searched in full. Charge transition levels are thermodynamic, between the lowest shapes and spins found at each charge, and include the weakly screened energy of charging a sheet in vacuum. Of the band gaps, only the screened hybrid's and G₀W₀'s have that energy too, so a level just beyond another method's edge (a negative depth) can be inside a free sheet's gap. The screened hybrid's depths can be a few tenths of an eV too large, as its gap is mostly wider than G₀W₀'s and lacks spin–orbit coupling. A substrate or a dielectric would narrow the gap, and make donors and acceptors shallower. A carrier spreads over the cell if its mean weight on the outer half of the atoms is over 60% of that on all. A charge that is only such a carrier isn't counted, and a method that doesn't hold a charge has no value for its levels. A defect that is positive at mid-gap acts as a donor, and one that is negative as an acceptor, while a neutral one may still be a deep trap. There two charges are given where a level lies within 0.1 eV, and a neutral defect's spread carrier counts as given up. The screening length is 2π times the in-plane polarisability. One-electron levels are Kohn–Sham eigenvalues above that method's valence band, aligned by the far atoms with no charge correction. They're among the ten bands on either side of the last filled one, less those that spread over the cell. Without spin or spin–orbit coupling each holds two electrons. HSE06's solid reservoirs have r²SCAN+rVV10's cells, which are scaled to its own minimum unless they hold layers, chains or molecules. In a limit that is rich in one of the host's elements, the monolayer sets the other's, and no further compound is considered. A method in which the monolayer is unstable against its elements has no such limits. Heights count from the bent sheet, and nearest atoms are in Å from the defect's middle, with z along the normal. Moments are Hirshfeld's. A small v is a vacancy.", "notes": ["The defects' structures include a slight distortion of the whole sheet.", "In HSE06 and r²SCAN+rVV10 neutral Al_ad is metastable, since the same atoms are lower as another defect, which is described at the end. No barrier between them was calculated, and no other neutral value is of that form.", "Al_ad(-2) bends or strains the whole cell, so its energy depends on the cell's size.", "Al_ad(-2) fits the model of its charge poorly, so its correction is less sure.", "In the screened hybrid the charge +2 isn't listed as stable, since it's the lowest only at Fermi levels where the perfect sheet itself traps carriers, or within 0.05 eV of those.", "In the screened hybrid the charge -2 isn't listed as stable, since it's the lowest only at Fermi levels where the perfect sheet itself traps carriers, or within 0.05 eV of those."], "host_values": {"lattice_constants_Å": {"HSE06": [3.778], "r²SCAN+rVV10": [3.755], "rev-vdW-DF2": [3.815]}, "bonds_in_HSE06_Å": {"Sn–O": [2.22]}, "band_gap_eV": {"HSE06": 3.99, "screened hybrid": 5.62, "r²SCAN+rVV10": 3.42, "rev-vdW-DF2": 3.05, "r²SCAN+rVV10 with spin–orbit coupling": 3.41, "G₀W₀ from r²SCAN, on HSE06's structure": 5.5}, "valence_band_from_the_vacuum_eV": {"HSE06": -6.1, "screened hybrid": -7.05, "r²SCAN+rVV10": -5.85, "rev-vdW-DF2": -5.58, "r²SCAN+rVV10 with spin–orbit coupling": -5.86}, "static_screening_length_in_r²SCAN+rVV10_Å": 35.6, "carriers_trapped_by_the_perfect_sheet": {"about": "In the same cells and methods, the sheet with no defect was searched for a pair of holes or of electrons that traps itself, from joined atoms and broken bonds, and in HSE06 for a single carrier, from a few distortions. A positive depth means that they are lower trapped than in the band, and a negative one that the state is metastable. No barrier to trapping was calculated, and none of this was checked against a measurement.", "states": [{"carriers": "an electron", "structure_in_HSE06": "Of the host's atoms, these have drawn apart: O–Sn from 2.22 to 3.40 Å (×2). The sheet bends by 0.2 Å across the cell. The largest moment is 0.62 μB, on Sn.", "transition": "(0/-1)", "below_the_conduction_band_eV": {"HSE06": 0.28, "screened hybrid": 0.99}}, {"carriers": "two electrons", "structure_in_HSE06": "Of the host's atoms, these have drawn together: Sn–Sn from 3.78 to 2.96 Å. Of the host's atoms, these have drawn apart: O–Sn from 2.22 to 3.37 Å (×2) and O–Sn from 2.22 to 3.41 Å (×2). The sheet bends by 0.2 Å across the cell.", "transition": "(0/-2)", "below_the_conduction_band_eV": {"HSE06": 0.14, "screened hybrid": 0.84, "r²SCAN+rVV10": -0.21}}, {"carriers": "a hole", "structure_in_HSE06": "No bond is made or broken. The largest moment is 0.52 μB, on Sn.", "transition": "(+1/0)", "above_the_valence_band_eV": {"HSE06": 0.01, "screened hybrid": 0.78}}, {"carriers": "two holes", "structure_in_HSE06": "One O lies 0.25 Å from the sheet's middle plane, with 1 O at 1.45 Å and 2 Sn at 2.18 and 2.20 Å. A site of O is empty, and around it Sn–Sn is 3.74, 3.85, 3.89, 4.02, 4.16 and 4.33 Å, against 3.54 and 3.78 Å in the perfect sheet. Of the host's atoms, these have drawn apart: O–Sn from 2.22 to 2.68 Å and O–Sn from 2.22 to 2.90 Å. The sheet bends by 0.3 Å across the cell.", "transition": "(+2/0)", "above_the_valence_band_eV": {"HSE06": -1.02, "screened hybrid": -0.39, "r²SCAN+rVV10": -1.55}}]}, "formation_energy_eV_per_formula_unit": {"HSE06": -2.35, "r²SCAN+rVV10": -2.63, "rev-vdW-DF2": -2.62}}, "formation_energy_when_neutral_eV": {"caution": "Some of these results are doubtful; see the notes after them.", "from fcc Al": {"HSE06": 1.12, "r²SCAN+rVV10": 1.35, "rev-vdW-DF2": 1.04}, "notes_on_the_results": {"caution": ["In HSE06 the neutral adatom has moved one of the sheet's atoms 1.6 Å off its site, so this isn't a plain adatom's value. At the charge 0 the same atoms were 1.9 eV lower as another defect, in HSE06, which isn't counted. The defect bends or strains the whole cell, so its energies depend on the cell's size, and a substrate would change them."]}}, "energy_released_as_the_free_neutral_atom_joins_the_sheet_eV": {"HSE06": 2.31, "r²SCAN+rVV10": 2.39, "rev-vdW-DF2": 2.31}, "charge_with_the_Fermi_level_at_mid_gap": {"HSE06": "0", "screened hybrid": "0", "r²SCAN+rVV10": "0", "rev-vdW-DF2": "0"}, "charges_stable_within_the_gap": {"HSE06": [1, 0, -1], "screened hybrid": [1, 0, -1]}, "charge_transition_levels": [{"transition": "(+2/+1)", "caution": "Some of these results are doubtful; see the notes after them.", "from_the_vacuum_eV": {"HSE06": -6.19, "screened hybrid": -6.23, "r²SCAN+rVV10": -6.22, "rev-vdW-DF2": -6.33, "r²SCAN+rVV10 with spin–orbit coupling": -6.22}, "above_the_valence_band_eV": {"HSE06": -0.09, "screened hybrid": 0.82, "r²SCAN+rVV10": -0.36, "rev-vdW-DF2": -0.74, "r²SCAN+rVV10 with spin–orbit coupling": -0.36}, "below_the_conduction_band_eV": {"HSE06": 4.08, "screened hybrid": 4.8, "r²SCAN+rVV10": 3.78, "rev-vdW-DF2": 3.79, "r²SCAN+rVV10 with spin–orbit coupling": 3.77}, "notes_on_the_results": {"caution": ["In HSE06 and the screened hybrid the perfect sheet's own level for trapped holes is deeper than this one or within 0.2 eV of it, so in this step the defect holds them little better, if at all. At the charge +2 the same atoms were 2.1 eV lower as another defect, in r²SCAN+rVV10's rough search, which isn't counted. At the charge +1 the same atoms were 0.9 eV lower as another defect, in HSE06, which isn't counted."]}}, {"transition": "(+1/0)", "caution": "Some of these results are doubtful; see the notes after them.", "from_the_vacuum_eV": {"HSE06": -4.87, "screened hybrid": -5.06, "r²SCAN+rVV10": -4.93, "rev-vdW-DF2": -4.67, "r²SCAN+rVV10 with spin–orbit coupling": -4.96}, "above_the_valence_band_eV": {"HSE06": 1.23, "screened hybrid": 1.99, "r²SCAN+rVV10": 0.92, "rev-vdW-DF2": 0.92, "r²SCAN+rVV10 with spin–orbit coupling": 0.9}, "below_the_conduction_band_eV": {"HSE06": 2.76, "screened hybrid": 3.63, "r²SCAN+rVV10": 2.49, "rev-vdW-DF2": 2.13, "r²SCAN+rVV10 with spin–orbit coupling": 2.51}, "notes_on_the_results": {"caution": ["In HSE06 the neutral adatom has moved one of the sheet's atoms 1.6 Å off its site, so this isn't a plain adatom's value. At the charge +1 the same atoms were 0.9 eV lower as another defect, in HSE06, which isn't counted. At the charge 0 the same atoms were 1.9 eV lower as another defect, in HSE06, which isn't counted."]}}, {"transition": "(0/-1)", "caution": "Some of these results are doubtful; see the notes after them.", "from_the_vacuum_eV": {"HSE06": -3.28, "screened hybrid": -3.38, "r²SCAN+rVV10": -3.36, "rev-vdW-DF2": -3.23, "r²SCAN+rVV10 with spin–orbit coupling": -3.38}, "above_the_valence_band_eV": {"HSE06": 2.81, "screened hybrid": 3.68, "r²SCAN+rVV10": 2.5, "rev-vdW-DF2": 2.35, "r²SCAN+rVV10 with spin–orbit coupling": 2.48}, "below_the_conduction_band_eV": {"HSE06": 1.18, "screened hybrid": 1.94, "r²SCAN+rVV10": 0.92, "rev-vdW-DF2": 0.69, "r²SCAN+rVV10 with spin–orbit coupling": 0.93}, "notes_on_the_results": {"caution": ["In HSE06 the neutral adatom has moved one of the sheet's atoms 1.6 Å off its site, so this isn't a plain adatom's value. At the charge 0 the same atoms were 1.9 eV lower as another defect, in HSE06, which isn't counted."]}}, {"transition": "(-1/-2)", "caution": "Some of these results are doubtful; see the notes after them.", "from_the_vacuum_eV": {"HSE06": -1.83, "screened hybrid": -1.91, "r²SCAN+rVV10": -1.82, "rev-vdW-DF2": -1.67, "r²SCAN+rVV10 with spin–orbit coupling": -1.83}, "above_the_valence_band_eV": {"HSE06": 4.27, "screened hybrid": 5.14, "r²SCAN+rVV10": 4.03, "rev-vdW-DF2": 3.91, "r²SCAN+rVV10 with spin–orbit coupling": 4.03}, "below_the_conduction_band_eV": {"HSE06": -0.28, "screened hybrid": 0.48, "r²SCAN+rVV10": -0.62, "rev-vdW-DF2": -0.86, "r²SCAN+rVV10 with spin–orbit coupling": -0.62}, "notes_on_the_results": {"caution": ["In HSE06 and the screened hybrid the perfect sheet's own level for trapped electrons is deeper than this one or within 0.2 eV of it, so in this step the defect holds them little better, if at all. At the charge -2 the same atoms were 0.3 eV lower as another defect, in HSE06, which isn't counted."]}}], "agreement_of_the_methods": "HSE06, r²SCAN+rVV10 and rev-vdW-DF2 agree on the sign of the formation energy from the elements, and span 0.31 eV, or 23% of the largest. HSE06, screened hybrid, r²SCAN+rVV10 and rev-vdW-DF2 agree on its charge at mid-gap. From the vacuum, the 4 functionals' (+2/+1) levels span 0.14 eV, or 4% of HSE06's gap. From the vacuum, the 4 functionals' (+1/0) levels span 0.39 eV, or 10% of HSE06's gap. From the vacuum, the 4 functionals' (0/-1) levels span 0.15 eV, or 4% of HSE06's gap. From the vacuum, the 4 functionals' (-1/-2) levels span 0.24 eV, or 6% of HSE06's gap.", "states": [{"charge": 2, "method": "HSE06", "net_spin_μB": 1, "structure": "One O lies 1.27 Å along the normal and 0.96 Å sideways from a site of O, with 1 Al at 1.76 Å and 3 Sn at 2.24 and 2.44 (×2) Å. From it, that site's other neighbours are 1 Sn at 3.76 Å. One Al lies 1.40 Å beyond the sheet's outer plane of atoms, with 1 O at 1.76 Å and 2 Sn at 2.84 Å. The sheet bends by 0.2 Å across the cell.", "largest_moments_μB": ["Al 0.59", "Sn 0.08", "Sn 0.08"], "Bader_charges_e": ["O -1.56", "Al +1.36"], "one_electron_levels_in_the_gap_eV": {"HSE06": ["0.31: up, filled, 42% on Al, 32% on Sn, 25% on O", "3.28: up, empty, 53% on Sn, 25% on O, 22% on Al", "3.43 (×2): up, empty, 61% on Sn, 27% on O, 12% on Al", "3.83: up, empty, 60% on Sn, 30% on O, 10% on Al", "3.89: up, empty, 69% on Sn, 30% on O", "1.93: down, empty, 48% on Al, 30% on Sn, 22% on O", "3.44 (×2): down, empty, 64% on Sn, 28% on O, 9% on Al", "3.60: down, empty, 61% on Sn, 27% on O, 12% on Al", "3.90 (×2): down, empty, 68% on Sn, 30% on O"], "r²SCAN+rVV10 with spin–orbit coupling": ["0.12: filled", "1.46: empty", "2.65: empty", "2.76 (×2): empty", "2.82 (×2): empty", "2.97: empty", "3.24: empty", "3.28 (×2): empty"]}, "charge_correction_eV": 3.01, "nearest_atoms": ["O 0.00 -0.09 1.22", "Al 0.00 1.14 2.48", "Sn 0.01 0.44 -0.96", "O -1.66 -2.50 -0.01", "O 1.66 -2.50 -0.01", "Sn 0.00 -2.91 -1.28", "Sn 2.27 -0.97 1.27", "Sn -2.27 -0.97 1.26", "O 2.13 0.71 -0.15", "O -2.12 0.70 -0.16", "Sn -1.87 2.57 0.88", "Sn 1.87 2.57 0.88", "O 0.00 2.44 -0.36"]}, {"charge": 1, "method": "HSE06", "net_spin_μB": 0, "structure": "One O lies 1.29 Å along the normal and 0.84 Å sideways from a site of O, with 1 Al at 1.78 Å and 3 Sn at 2.17 and 2.46 (×2) Å. From it, that site's other neighbours are 1 Sn at 3.67 Å. One Al lies 1.76 Å beyond the sheet's outer plane of atoms, leaning from its nearest atom, with 1 O at 1.78 Å. The sheet bends by 0.3 Å across the cell.", "Bader_charges_e": ["O -1.57", "Al +0.89"], "one_electron_levels_in_the_gap_eV": {"HSE06": ["0.38: filled, 43% on Al, 33% on Sn, 24% on O", "3.47 (×2): empty, 60% on Sn, 26% on O, 16% on Al", "3.69: empty, 51% on Sn, 25% on O, 24% on Al"], "r²SCAN+rVV10 with spin–orbit coupling": ["0.38 (×2): filled", "2.81 (×2): empty", "2.87 (×2): empty", "3.07 (×2): empty"]}, "charge_correction_eV": 0.74, "nearest_atoms": ["O 0.00 0.05 1.47", "Al 0.00 0.74 3.11", "Sn 0.00 0.88 -0.54", "Sn 0.00 -2.50 -1.18", "O -1.67 -2.21 0.10", "O 1.67 -2.21 0.10", "Sn 2.33 -0.73 1.44", "Sn -2.32 -0.73 1.44", "O 2.16 1.05 0.20", "O -2.16 1.05 0.20", "O 0.00 2.82 0.25"]}, {"charge": 0, "method": "HSE06", "net_spin_μB": 1, "structure": "One Sn lies 1.23 Å outwards and 1.08 Å sideways from a site of Sn, with 1 O at 2.33 Å, 1 Al at 2.70 Å and 1 Sn at 3.29 Å. From it, that site's other neighbours are 3 O at 3.49, 3.51 and 4.01 Å. One O lies 0.94 Å along the normal and 1.21 Å sideways from a site of O, with 1 Al at 1.90 Å and 3 Sn at 2.18, 2.26 and 2.45 Å. From it, that site's other neighbours are 1 Sn at 3.74 Å. One Al lies 0.15 Å inwards and 1.26 Å sideways from a site of Sn, with 3 O at 1.81 (×2) and 1.90 Å and 3 Sn at 2.70, 2.79 and 2.94 Å. Those two sites are 4.38 Å apart. Of the host's atoms, these have drawn apart: O–Sn from 2.22 to 2.73 Å. The sheet bends by 0.3 Å across the cell.", "largest_moments_μB": ["Sn 0.57", "Sn 0.14"], "Bader_charges_e": ["Sn -0.12", "O -1.47", "Al +1.96"], "one_electron_levels_in_the_gap_eV": {"HSE06": ["0.89: up, filled, 57% on Sn, 25% on Al, 18% on O", "1.94: up, filled, 79% on Sn, 16% on O", "3.36: up, empty, 71% on Sn, 28% on O", "3.76: up, empty, 71% on Sn, 27% on O", "3.86: up, empty, 70% on Sn, 28% on O", "0.10: down, filled, 60% on Sn, 39% on O", "1.04: down, filled, 57% on Sn, 26% on Al, 17% on O", "3.24: down, empty, 75% on Sn, 20% on O, 5% on Al", "3.38: down, empty, 72% on Sn, 27% on O", "3.81: down, empty, 69% on Sn, 29% on O", "3.89: down, empty, 71% on Sn, 28% on O"], "r²SCAN+rVV10 with spin–orbit coupling": ["0.12: filled", "0.82: filled", "0.95: filled", "1.75: filled", "2.67 (×2): empty", "2.77: empty", "3.24 (×2): empty", "3.30 (×2): empty", "3.33: empty"]}, "nearest_atoms": ["Sn 1.74 -1.72 2.41", "O -1.18 1.12 0.85", "Al 0.43 0.11 0.92", "O -0.52 -1.00 -0.15", "O 1.23 1.25 -0.24", "O -3.68 2.67 0.00", "Sn -0.66 1.50 -1.23", "Sn -2.11 3.12 1.32", "Sn -4.19 1.14 -1.35", "O -3.81 -0.58 -0.21", "O 1.56 -2.90 0.40", "Sn -2.27 -1.04 1.16", "O -0.52 3.39 -0.27", "O 3.44 -0.73 -0.50", "Sn 1.48 -4.84 1.40", "Sn 1.33 3.40 0.98", "Sn 4.79 -0.63 1.13"], "next_states_found": [{"higher_by_eV": {"HSE06": 0.18}, "net_spin_μB": 1, "structure": "One Sn lies 0.78 Å outwards and 1.35 Å sideways from a site of Sn, with 2 O at 2.21 and 2.25 Å, 1 Al at 2.69 Å and 1 Sn at 3.28 Å. One O lies 0.54 Å along the normal and 0.83 Å sideways from a site of O, with 1 Al at 1.78 Å and 2 Sn at 2.09 and 2.26 Å. From it, that site's other neighbours are 1 Sn at 3.18 Å. One O lies 0.96 Å along the normal and 0.45 Å sideways from a site of O, with 1 Al at 1.77 Å and 2 Sn at 2.12 Å. From it, that site's other neighbours are 1 Sn at 3.58 Å. One Al lies 1.19 Å sideways from a site of Sn, with 2 O at 1.77 Å and 2 Sn at 2.69 and 2.99 Å. Of the host's atoms, these have drawn apart: O–Sn from 2.22 to 2.77 Å. The sheet bends by 0.4 Å across the cell."}, {"higher_by_eV": {"HSE06": 1.19}, "net_spin_μB": 1, "structure": "One O lies 1.81 Å along the normal and 0.58 Å sideways from a site of O, with 1 Al at 1.76 Å and 2 Sn at 2.25 Å. From it, that site's other neighbours are 2 Sn at 3.25 and 3.69 Å. One Al lies 2.16 Å beyond the sheet's outer plane of atoms, leaning from its nearest atom, with 1 O at 1.76 Å. The sheet bends by 0.2 Å across the cell."}]}, {"charge": -1, "method": "HSE06", "net_spin_μB": 0, "structure": "One O lies 0.63 Å along the normal and 0.84 Å sideways from a site of O, with 3 Sn at 2.09, 2.13 and 2.18 Å. From it, that site's other neighbours are 1 Sn at 3.54 Å. One Sn lies 0.74 Å outwards and 1.33 Å sideways from a site of Sn, with 2 O at 2.25 Å, 1 Al at 2.70 Å and 2 Sn at 3.23 and 3.33 Å. One O lies 0.52 Å along the normal and 0.88 Å sideways from a site of O, with 1 Al at 1.82 Å and 2 Sn at 2.08 and 2.17 Å. From it, that site's other neighbours are 1 Sn at 3.22 Å. One O lies 1.00 Å along the normal and 0.41 Å sideways from a site of O, with 1 Al at 1.79 Å and 2 Sn at 2.10 and 2.12 Å. From it, that site's other neighbours are 1 Sn at 3.61 Å. One Al lies 0.08 Å outwards and 1.27 Å sideways from a site of Sn, with 2 O at 1.79 and 1.82 Å and 2 Sn at 2.70 and 2.76 Å. Of the host's atoms, these have drawn apart: O–Sn from 2.22 to 2.85 Å and O–Sn from 2.22 to 3.23 Å. The sheet bends by 0.5 Å across the cell.", "Bader_charges_e": ["O -1.34", "Sn +0.17", "O -1.50", "O -1.50", "Al +1.83"], "one_electron_levels_in_the_gap_eV": {"HSE06": ["0.05 (×2): filled, 60% on Sn, 40% on O", "0.63: filled, 54% on Sn, 25% on Al, 21% on O", "1.88: filled, 64% on Sn, 19% on Al, 17% on O", "3.53: empty, 72% on Sn, 26% on O", "3.72: empty, 74% on Sn, 25% on O", "3.83: empty, 72% on Sn, 27% on O"], "r²SCAN+rVV10 with spin–orbit coupling": ["0.07 (×2): filled", "0.11 (×2): filled", "0.66 (×2): filled", "1.81 (×2): filled", "2.97 (×2): empty", "3.17 (×2): empty", "3.26 (×2): empty"]}, "charge_correction_eV": 0.69, "nearest_atoms": ["O 1.30 1.87 0.68", "Sn 0.96 -1.99 2.18", "O -0.61 -0.05 -0.37", "O -2.23 -1.56 1.22", "Al -0.98 -0.28 1.40", "Sn -1.92 -2.86 -0.43", "Sn 1.44 0.46 -0.86", "Sn 3.24 2.50 1.32", "Sn -2.13 0.88 -1.45", "O 0.06 -3.20 0.50", "Sn -4.27 -1.10 1.41", "O 3.21 4.16 -0.02", "Sn -0.55 2.43 1.68", "O 2.00 -1.28 0.30", "O -3.78 0.52 -0.14", "Sn 1.80 4.59 -1.54", "O -1.92 2.59 -0.17", "O -4.27 -3.03 0.40", "O 3.83 0.77 0.19", "O -0.03 4.70 -0.56", "Sn 3.96 -1.16 1.26", "Sn -0.07 -5.09 1.55", "O -2.11 -4.81 0.47", "Sn 1.83 -3.19 -0.82"], "next_states_found": [{"higher_by_eV": {"HSE06": 0.06}, "net_spin_μB": 0, "structure": "One Sn lies 0.80 Å outwards and 0.78 Å sideways from a site of Sn, with 2 O at 2.18 and 2.21 Å and 1 Al at 2.75 Å. From it, that site's other neighbours are 2 O at 3.56 and 3.75 Å. One O lies 0.84 Å along the normal and 0.70 Å sideways from a site of O, with 3 Sn at 2.08 (×2) and 2.10 Å. From it, that site's other neighbours are 1 Sn at 3.32 Å. One O lies 0.87 Å along the normal and 0.84 Å sideways from a site of O, with 3 Sn at 2.08, 2.11 and 2.13 Å. From it, that site's other neighbours are 1 Sn at 3.73 Å. One Al lies 0.07 Å beyond the sheet's outer plane of atoms, bridging two atoms, with 2 O at 1.84 and 1.89 Å and 5 Sn at 2.75, 2.92 (×2), 2.97 and 3.02 Å. Of the host's atoms, these have drawn apart: O–Sn from 2.22 to 2.70 Å, O–Sn from 2.22 to 2.71 Å, O–Sn from 2.22 to 3.38 Å and O–Sn from 2.22 to 3.70 Å (×2). The sheet bends by 0.5 Å across the cell."}, {"higher_by_eV": {"HSE06": 0.09}, "net_spin_μB": 0, "structure": "One Sn lies 1.28 Å outwards and 1.07 Å sideways from a site of Sn, with 1 O at 2.36 Å, 1 Al at 2.70 Å and 2 Sn at 3.00 and 3.27 Å. From it, that site's other neighbours are 3 O at 3.48, 3.55 and 4.10 Å. One Sn lies 0.45 Å outwards and 0.93 Å sideways from a site of Sn, with 2 O at 2.12 and 2.24 Å and 2 Sn at 3.00 and 3.31 Å. From it, that site's other neighbours are 2 O at 3.25 and 3.45 Å. One O lies 1.03 Å along the normal and 1.09 Å sideways from a site of O, with 1 Al at 1.94 Å and 3 Sn at 2.19, 2.24 and 2.39 Å. From it, that site's other neighbours are 1 Sn at 3.74 Å. One Al lies 0.09 Å inwards and 1.31 Å sideways from a site of Sn, with 3 O at 1.81 (×2) and 1.94 Å and 3 Sn at 2.70, 2.77 and 2.95 Å. Of the host's atoms, these have drawn apart: O–Sn from 2.22 to 2.76 Å and O–Sn from 2.22 to 2.77 Å. The sheet bends by 0.4 Å across the cell."}]}, {"charge": -2, "method": "HSE06", "net_spin_μB": 1, "structure": "One Sn lies 1.26 Å outwards and 0.93 Å sideways from a site of Sn, with 1 O at 2.23 Å and 1 Al at 2.72 Å. From it, that site's other neighbours are 3 O at 3.41, 3.59 and 4.53 Å. One O lies 0.88 Å along the normal and 0.71 Å sideways from a site of O, with 3 Sn at 2.07 and 2.09 (×2) Å. From it, that site's other neighbours are 1 Sn at 3.35 Å. One Sn lies 0.69 Å outwards and 0.78 Å sideways from a site of Sn, with 2 O at 2.13 and 2.19 Å and 1 Al at 2.89 Å. From it, that site's other neighbours are 2 O at 3.57 and 3.86 Å. One O lies 0.71 Å along the normal and 0.66 Å sideways from a site of O, with 3 Sn at 2.09 and 2.13 (×2) Å. From it, that site's other neighbours are 1 Sn at 3.45 Å. One Al lies 0.71 Å beyond the sheet's outer plane of atoms, with 1 O at 1.82 Å and 3 Sn at 2.72, 2.89 and 2.94 Å. Of the host's atoms, these have drawn apart: O–Sn from 2.22 to 2.73 Å. The sheet bends by 0.4 Å across the cell.", "largest_moments_μB": ["Sn 0.57", "Al 0.10", "Sn 0.09"], "Bader_charges_e": ["Sn -0.12", "O -1.35", "Sn +0.70", "O -1.34", "Al +1.04"], "one_electron_levels_in_the_gap_eV": {"HSE06": ["0.08: up, filled, 61% on Sn, 39% on O", "0.43: up, filled, 57% on Sn, 25% on O, 18% on Al", "1.58: up, filled, 64% on Sn, 21% on Al, 15% on O", "1.86: up, filled, 75% on Sn, 15% on O, 10% on Al", "3.53: up, empty, 62% on Sn, 24% on O, 14% on Al", "3.59: up, empty, 73% on Sn, 20% on O, 8% on Al", "3.75: up, empty, 70% on Sn, 27% on O", "3.83: up, empty, 71% on Sn, 26% on O", "0.08: down, filled, 60% on Sn, 39% on O", "0.53: down, filled, 56% on Sn, 24% on O, 20% on Al", "1.66: down, filled, 65% on Sn, 21% on Al, 14% on O", "3.07: down, empty, 67% on Sn, 17% on O, 16% on Al", "3.61: down, empty, 69% on Sn, 26% on O, 5% on Al", "3.66: down, empty, 74% on Sn, 20% on O, 6% on Al", "3.79: down, empty, 71% on Sn, 26% on O", "3.89: down, empty, 70% on Sn, 26% on O"], "r²SCAN+rVV10 with spin–orbit coupling": ["0.02 (×2): filled", "0.12 (×2): filled", "0.43: filled", "0.51: filled", "1.42: filled", "1.49: filled", "1.69: filled", "2.57: empty", "2.97: empty", "3.09: empty", "3.19: empty", "3.23 (×2): empty", "3.27 (×2): empty", "3.36: empty"]}, "charge_correction_eV": 2.83, "nearest_atoms": ["Sn 4.05 -3.36 2.46", "O -4.77 3.15 0.94", "Sn 0.37 0.75 1.72", "O -0.95 -0.62 0.77", "Al 2.20 -1.48 1.81", "O 1.59 -2.06 0.20", "O 3.57 -4.36 0.52", "Sn -5.89 3.12 -0.81", "O -2.90 1.40 -0.22", "Sn -4.22 1.19 1.39", "Sn -2.28 -0.53 -0.84", "Sn -4.15 5.13 1.32", "Sn -0.51 -2.58 1.50", "O 1.44 1.09 -0.15", "Sn -2.43 3.06 -1.45", "O -2.66 4.75 -0.15", "Sn 1.75 -0.65 -1.39", "O -5.94 5.28 0.05", "O -6.03 0.99 0.12", "O -2.24 -2.96 0.40", "O 5.71 -2.44 -0.37", "O -0.53 3.23 -0.68", "Sn 1.84 -4.17 -0.82", "O -7.74 3.21 0.23", "O 3.70 -0.26 -0.82", "Sn 3.73 1.09 0.78", "Sn 5.22 -4.42 -0.98", "O -4.16 -1.06 0.06", "Sn 3.40 -6.48 1.36", "Sn -0.48 4.55 0.96"], "next_states_found": [{"higher_by_eV": {"HSE06": 0.1}, "net_spin_μB": 1, "structure": "One Sn lies 1.26 Å outwards and 0.95 Å sideways from a site of Sn, with 1 O at 2.23 Å and 1 Al at 2.72 Å. From it, that site's other neighbours are 3 O at 3.35, 3.57 and 4.54 Å. One Sn lies 0.70 Å outwards and 0.78 Å sideways from a site of Sn, with 2 O at 2.13 and 2.18 Å and 1 Al at 2.89 Å. From it, that site's other neighbours are 2 O at 3.55 and 3.75 Å. One O lies 0.71 Å along the normal and 0.61 Å sideways from a site of O, with 3 Sn at 2.09 and 2.12 (×2) Å. From it, that site's other neighbours are 1 Sn at 3.38 Å. One Al lies 0.73 Å beyond the sheet's outer plane of atoms, with 1 O at 1.82 Å and 3 Sn at 2.72, 2.89 and 2.97 Å. The sheet bends by 0.4 Å across the cell."}]}], "lowest_neutral_shapes_of_the_search": [{"method": "r²SCAN+rVV10, roughly, in the small cell", "above_the_lowest_eV": 0.0, "net_spin_μB": 1, "structure": "One Sn lies 1.17 Å outwards and 1.07 Å sideways from a site of Sn, with 1 O at 2.31 Å, 1 Al at 2.70 Å and 1 Sn at 3.22 Å. From it, that site's other neighbours are 3 O at 3.33, 3.50 and 3.99 Å. One O lies 0.98 Å along the normal and 1.10 Å sideways from a site of O, with 1 Al at 1.91 Å and 3 Sn at 2.19, 2.29 and 2.38 Å. From it, that site's other neighbours are 4 O at 2.41, 2.60, 3.07 and 3.29 Å and 1 Sn at 3.76 Å. One Al lies 0.13 Å inwards and 1.32 Å sideways from a site of Sn, with 3 O at 1.81 (×2) and 1.91 Å and 3 Sn at 2.70, 2.78 and 2.94 Å. Those two sites are 4.35 Å apart. The sheet bends by 0.2 Å across the cell."}, {"method": "r²SCAN+rVV10, roughly, in the small cell", "above_the_lowest_eV": 0.0, "net_spin_μB": 1, "structure": "One Sn lies 0.76 Å outwards and 1.35 Å sideways from a site of Sn, with 2 O at 2.22 and 2.25 Å, 1 Al at 2.68 Å and 2 Sn at 3.20 and 3.33 Å. One O lies 0.54 Å along the normal and 0.76 Å sideways from a site of O, with 1 Al at 1.78 Å and 2 Sn at 2.09 and 2.26 Å. From it, that site's other neighbours are 3 O at 2.88 (×2) and 2.98 Å and 1 Sn at 3.16 Å. One O lies 0.95 Å along the normal and 0.41 Å sideways from a site of O, with 1 Al at 1.77 Å and 2 Sn at 2.12 Å. From it, that site's other neighbours are 3 O at 2.63, 2.84 and 2.87 Å and 1 Sn at 3.58 Å. One Al lies 1.21 Å sideways from a site of Sn, with 2 O at 1.77 Å and 2 Sn at 2.68 and 2.98 Å. The sheet bends by 0.3 Å across the cell."}, {"method": "r²SCAN+rVV10, roughly, in the small cell", "above_the_lowest_eV": 0.06, "net_spin_μB": 1, "structure": "One Sn lies 0.81 Å outwards and 1.38 Å sideways from a site of Sn, with 2 O at 2.21 and 2.23 Å, 1 Al at 2.70 Å and 2 Sn at 3.27 and 3.29 Å. From it, that site's other neighbours are 2 O at 3.62 and 3.65 Å. One Al lies 0.23 Å outwards and 1.25 Å sideways from a site of Sn, with 2 O at 1.82 Å and 2 Sn at 2.70 and 3.06 Å. The sheet bends by 0.2 Å across the cell."}, {"method": "r²SCAN+rVV10, roughly, in the small cell", "above_the_lowest_eV": 1.03, "net_spin_μB": 1, "structure": "One O lies 1.71 Å along the normal and 0.51 Å sideways from a site of O, with 1 Al at 1.76 Å and 2 Sn at 2.25 Å. From it, that site's other neighbours are 4 O at 2.89 (×2) and 3.15 (×2) Å and 2 Sn at 3.14 and 3.62 Å. One Al lies 2.05 Å beyond the sheet's outer plane of atoms, leaning from its nearest atom, with 1 O at 1.76 Å. The sheet bends by 0.2 Å across the cell."}], "the_same_neutral_atoms_as_another_defect": {"lower_by_eV": {"HSE06": 1.85, "r²SCAN+rVV10": 1.98}, "method": "HSE06", "net_spin_μB": 1, "structure": "One Sn lies 1.98 Å outwards and 1.38 Å sideways from a site of Sn, with 1 Al at 2.85 Å and 1 Sn at 2.89 Å. From it, that site's other neighbours are 4 O at 3.73, 3.85 (×2) and 4.26 Å. One Al lies 0.66 Å inwards and 0.26 Å sideways from a site of Sn, with 4 O at 1.87, 1.91 and 1.95 (×2) Å and 1 Sn at 2.85 Å. The sheet bends by 0.3 Å across the cell."}, "run_times": ["r²SCAN+rVV10 single point in our DFT code (64 atoms): 26 s on 4 vCPUs (AMD EPYC).", "r²SCAN+rVV10 rough relaxations of the search, up to eight in turn, in our DFT code, 21 runs (65 atoms): 138 to 4,757 s each on 4 vCPUs (AMD EPYC 9755).", "relaxations with a learned potential, and not DFT (65 atoms): 10 s on one shared H100.", "relaxations with the learned potential PET-MAD, and not DFT (65 atoms): 117 s on 16 vCPUs (Intel Xeon).", "r²SCAN+rVV10 single point in our DFT code, 7 runs (100 to 101 atoms): 32 to 161 s each on 16 vCPUs (AMD EPYC, AMD EPYC 9755, Intel Xeon 6975P-C).", "r²SCAN+rVV10 relaxation in our DFT code, 13 runs (101 atoms): 109 to 328 s each on 16 vCPUs (AMD EPYC 9755, Intel Xeon 6975P-C).", "HSE06 single point in our DFT code (100 atoms): 16 s on one H200.", "HSE06 relaxation in our DFT code, 20 runs (101 atoms): 12 to 79 s each on one H100.", "r²SCAN+rVV10 search for a lower electronic state in our DFT code, 8 runs (101 atoms): 222 to 342 s each on 16 vCPUs (AMD EPYC 9755, Intel Xeon 6975P-C).", "HSE06 search for a lower electronic state in our DFT code, 8 runs (101 atoms): 33 to 44 s each on one H100.", "screened hybrid single point in our DFT code (100 atoms): 31 s on one H200.", "screened hybrid single point with a search for a lower electronic state in our DFT code, 5 runs (101 atoms): 52 to 101 s each on one H100.", "rev-vdW-DF2 single point in our DFT code (100 atoms): 28 s on 16 vCPUs (AMD EPYC).", "rev-vdW-DF2 relaxation with a search for a lower electronic state in our DFT code, 5 runs (101 atoms): 133 to 339 s each on 16 vCPUs (AMD EPYC 9755, Intel Xeon 6975P-C).", "r²SCAN+rVV10 spin–orbit single point in our DFT code (100 atoms): 14 s on one H100.", "r²SCAN+rVV10 spin–orbit single point with a search for a lower electronic state in our DFT code, 5 runs (101 atoms): 12 to 31 s each on one H100."]}